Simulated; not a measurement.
{"material": "A free film of monoclinic (P2₁/c) Hf0.5Zr0.5O2 with (011) faces, 8 layers of cations thick, at its crystal's own lattice, with 3 × (HCl taken up) on each face of the cell", "series": ["A free film of monoclinic (P2₁/c) Hf0.5Zr0.5O2 with (011) faces, 8 layers of cations thick, at its crystal's own lattice, with both faces ended alike. What changes is the ending.", "A free film of a compound in the phase monoclinic (P2₁/c) with (011) faces, 8 layers of cations thick, at its crystal's own lattice, with 3 × (HCl taken up) on each face of the cell. What changes is the compound.", "A free film of monoclinic (P2₁/c) Hf0.5Zr0.5O2 with (011) faces, 8 layers of cations thick, at its crystal's own lattice, with n × (HCl taken up) on each face of the cell. What changes is the number n.", "A free film of Hf0.5Zr0.5O2 with faces that come from the fluorite cube's {110}, 8 layers of cations thick, at its crystal's own lattice, with 3 × (HCl taken up) on each face of the cell. What changes is the phase and its face."], "method": "Plane-wave PAW DFT in VASP 6.6.1, with static nuclei and a 600 eV cutoff, on a neutral periodic film of Zr8Hf8O32Cl6H6 with 14 Å of vacuum and a dipole correction. It was cut from the crystal's r²SCAN+rVV10 structure (indexed on a cell of 5.107, 5.209 and 5.268 Å at 90.0°, 99.2° and 90.0°), with a face of 5.107 × 7.409 Å at 83.5°. Hf and Zr fill alternate planes, which cross the film. Energies are on a 3×1 k-mesh that is shifted off Γ. Levels are on a 2×2 one with Γ, which can miss a band's edge, and so are HSE06's energies, as differences from r²SCAN+rVV10's. One-shot HSE06 is HSE06's energy and levels on r²SCAN+rVV10's orbitals, without self-consistency. There is no vibrational energy, substrate or electrode. The learned potential PET-MAD, with an electrostatic term of ours, relaxed 1127 arrangements of a face on 1 cut of the crystal, with the inside held, and then 48 whole films. It also relaxed 2 starts made from the forms that like films take at another thickness or strain, in a smaller cell or in a like compound, or from its own with Hf and Zr exchanged. With steps from PET-MAD, r²SCAN+rVV10 relaxed 4 structures, and this is the lowest that keeps the phase. The others ended +0.01, +0.05 and +0.08 eV from it. No larger cell was searched, and no other phase unless this film or a like one fell into it. Every atom was free, with no symmetry. The other functionals' values are single points on that structure and on its crystal's. By our own marks, a film keeps its phase if at most a twentieth of its middle layers' bonds break, as few are new, and as vectors they lie within 0.42 Å of the crystal's on average. A bond that moves by over 1.2 Å counts as broken.", "known_errors": ["We have no measured energy for this sort of ending.", "The crystals' ionisation energies in HSE06, one-shot or self-consistent, against 9 from photoemission on oxides and GaN: 7% off on average (our mark is 10%), and 3 are too large in size; the changes between them are 71% off (mark 50%), and 24 of 27 go the right way. This missed our marks.", "A search with twice the effort, from another seed, found a lower form, by over 0.02 J/m², in 3 of 34 films with an ending or moved ions that keep their phase. The largest gain was 0.09 J/m², or 8% of their mean surface energy.", "The records give the forms so found, but a film with no such start may have missed as much.", "With hydrogen on the faces, the levels depend on which of several nearly tied arrangements is lowest. In 33 of our first 94 watered films with several forms, those within 0.1 eV of each other differed by over 0.5 eV in the vacuum's step, and by up to 1.9 eV, or 30% of an ionisation energy.", "In PBEsol, Quantum ESPRESSO's energies for each area differ from VASP's by 1.1% on average, in 82 of our bare films.", "On average over the 306 of our bare Hf0.5Zr0.5O2 films that had both, one-shot HSE06 differs from self-consistent HSE06 by 0.2% in the energy for each area, +0.05 eV (+0.6%) in the ionisation energy and +0.13 eV (+2.4%) in the gap."], "doubts": ["Some of these results are doubtful; see the notes after them."], "thickness_at_the_crystal's_density_nm": 1.47, "r²SCAN+rVV10_phase": "Of the 78 bonds that its middle has as cut, it has broken 0, and it has made 0 new. As vectors they lie 0.09 Å from the crystal's. The coordination there is 6.7. So it keeps its phase.", "energies": {"about": "The film's energy over that of its crystal and the gases, for the area of its two faces, so it's their mean. The cell takes up 6 HCl, as free molecules at 0 K.", "surface_energy_J_per_m2": {"r²SCAN+rVV10": -0.265, "r²SCAN": -0.255, "PBEsol": -0.29, "LDA": -0.526, "one-shot HSE06": -0.2}, "the_compound's_usual_phase": "monoclinic (P2₁/c)", "the_film's_energy_over_that_phase's_crystal_and_the_gases_meV_per_cation": {"r²SCAN+rVV10": -77.7, "r²SCAN": -74.9, "PBEsol": -85.0, "LDA": -154.1, "one-shot HSE06": -58.6}, "coverage": "7.98 × (HCl taken up) per nm²", "energy_of_the_change_from_the_bare_film_eV": {"for": "each (HCl taken up)", "r²SCAN+rVV10": -1.684, "r²SCAN": -1.503, "PBEsol": -1.446, "LDA": -1.785, "one-shot HSE06": -1.366, "methods_agree_on_the_sign": "yes"}}, "r²SCAN+rVV10_stress": {"about": "The film's stress beyond its crystal's, as the mean of its two faces. It's positive where a face would shrink, and x is along the cell's first axis.", "surface_stress_N_per_m": {"xx": -2.41, "yy": -0.36, "xy": 0.82}}, "levels_eV": {"the_top's_vacuum_over_the_bottom's": {"r²SCAN+rVV10": 0.78, "r²SCAN": 0.79, "PBEsol": 0.77, "LDA": 0.75}, "about_the_edges": "Against the vacuum beside each face. The film's own edges are its last filled and first empty levels, wherever in the film they lie. The crystal's edges are those of the bulk, placed by the mean potential at the middle layers' cations, so they leave out surface states and confinement.", "the_film's_own_edges": {"r²SCAN+rVV10": {"top": {"ionisation_energy": 7.97, "electron_affinity": 4.42}, "bottom": {"ionisation_energy": 7.19, "electron_affinity": 3.64}, "gap": 3.55}, "one-shot HSE06": {"top": {"ionisation_energy": 8.61, "electron_affinity": 3.97}, "bottom": {"ionisation_energy": 7.83, "electron_affinity": 3.19}, "gap": 4.64}}, "the_crystal's_edges": {"r²SCAN+rVV10": {"top": {"ionisation_energy": 8.77, "electron_affinity": 4.5}, "bottom": {"ionisation_energy": 7.99, "electron_affinity": 3.72}, "gap": 4.27}, "one-shot HSE06": {"top": {"ionisation_energy": 9.5, "electron_affinity": 4.05}, "bottom": {"ionisation_energy": 8.72, "electron_affinity": 3.27}, "gap": 5.45}}, "change_in_the_crystal's_ionisation_energy_from_the_bare_film_as_the_faces'_mean": {"r²SCAN+rVV10": 2.07, "one-shot HSE06": 2.07, "methods_agree_on_the_sign": "yes"}}, "r²SCAN+rVV10_structure": {"about": "Coordinations are Hoppe's effective ones, with their weighted bond lengths. An anion's charge is Bader's, with its hydrogens'. A face's anions are those down to 1.2 Å under its outer layer of cations.", "space_group_within_0.05_A": "P1", "its_cut_leaves_two_like_faces": true, "the_crystal": {"coordination": 6.7, "bond_A": 2.134, "bader_charge_e": 2.66, "anions": ["4 O on 3 cations at 2.09 Å, -1.31 e", "4 O on 4 cations at 2.20 Å, -1.36 e"]}, "layers_of_cations_from_the_top": {"coordination": [6.0, 6.7, 6.7, 6.7, 6.7, 6.6, 6.6, 6.6], "bond_A": [2.183, 2.126, 2.131, 2.13, 2.13, 2.132, 2.147, 2.231], "bader_charge_e": [2.62, 2.67, 2.66, 2.66, 2.66, 2.66, 2.64, 2.62]}, "spacings_between_them_A": [1.546, 2.125, 1.565, 2.137, 1.58, 2.091, 1.628], "their_changes_from_the_crystal's_percent": [0.6, -0.8, 1.8, -0.3, 2.7, -2.4, 5.9], "each_face's_anions_and_any_foreign_ones_inside": {"top": ["2 Cl on 1 cation at 2.41 Å, -0.64 e", "1 ClH on 0 cations, -0.02 e", "3 O on 3 cations at 2.08 Å, -1.30 e", "1 OH on 2 cations at 2.11 Å, -0.66 e", "1 OH on 3 cations at 2.29 Å, -0.70 e"], "bottom": ["2 Cl on 1 cation at 2.51 Å, -0.67 e", "1 Cl on 2 cations at 2.53 Å, -0.66 e", "3 O on 3 cations at 2.09 Å, -1.29 e", "1 OH on 3 cations at 2.24 Å, -0.70 e", "1 OH2 on 1 cation at 2.27 Å, +0.03 e"]}, "cell_A": [[5.107, 0.0, 0.0], [0.842, 7.361, 0.0], [0.0, 0.0, 32.7]], "fractional_positions": {"Cl": "0.0424 0.6733 0.7859; 0.6592 0.3597 0.7614; 0.4375 0.9438 0.7570; 0.6966 0.9948 0.2733; 0.6086 0.4935 0.2362; 0.1830 0.1355 0.2299", "H": "0.8593 0.5637 0.7831; 0.1852 0.5395 0.7281; 0.9874 0.0982 0.7220; 0.9207 0.4145 0.2710; 0.1194 0.8503 0.2349; 0.1820 0.6586 0.2141", "O": "0.2383 0.4970 0.7007; 0.8838 0.1009 0.6970; 0.7558 0.6381 0.6872; 0.4231 0.1533 0.6667; 0.2716 0.8348 0.6623; 0.9109 0.3558 0.6386; 0.8189 0.8849 0.6324; 0.4282 0.4823 0.6291; 0.3306 0.0073 0.5872; 0.9492 0.6150 0.5841; 0.8551 0.1424 0.5776; 0.4905 0.6596 0.5544; 0.3590 0.3369 0.5497; 0.9956 0.8634 0.5250; 0.8945 0.3845 0.5206; 0.5167 0.9913 0.5144; 0.4076 0.5134 0.4751; 0.0353 0.1204 0.4705; 0.9326 0.6466 0.4651; 0.5749 0.1658 0.4406; 0.4466 0.8432 0.4346; 0.0726 0.3672 0.4126; 0.9815 0.8906 0.4072; 0.5926 0.4966 0.4026; 0.5005 0.0340 0.3595; 0.1084 0.6190 0.3585; 0.0082 0.1566 0.3516; 0.6547 0.6707 0.3279; 0.5044 0.3540 0.3225; 0.1853 0.8749 0.3084; 0.0459 0.4062 0.2945; 0.1216 0.7183 0.2392", "Hf": "0.5944 0.9012 0.6895; 0.0713 0.6211 0.6463; 0.6741 0.4154 0.5813; 0.1598 0.1276 0.5322; 0.7619 0.9216 0.4668; 0.2389 0.6315 0.4199; 0.8279 0.4254 0.3550; 0.2928 0.1448 0.3044", "Zr": "0.6136 0.3750 0.6865; 0.0952 0.0854 0.6352; 0.6891 0.8743 0.5702; 0.1681 0.5852 0.5236; 0.7694 0.3788 0.4583; 0.2589 0.0926 0.4086; 0.8580 0.8813 0.3457; 0.3349 0.6101 0.2967"}}, "notes_on_the_results": {"doubts": ["Some of its molecules are on no cation, and can turn at little cost, so its levels and the vacuum's step are those of just one of many nearly tied arrangements."]}, "run_times": ["a crystal's r²SCAN+rVV10 relaxation in VASP, with steps from PET-MAD (12 atoms): 255 s on 16 vCPUs (AMD EPYC).", "a search of the faces with the learned potential PET-MAD, 5 runs (48 to 60 atoms): 185 to 540 s each on 16 vCPUs (AMD EPYC, Intel Xeon).", "a film's r²SCAN+rVV10 relaxation in VASP, with steps from PET-MAD, 5 runs (48 to 60 atoms): 394 to 1,655 s each on 16 vCPUs (AMD EPYC, Intel Xeon).", "relaxations with the learned potential PET-MAD, 4 runs (48 to 60 atoms): 29 to 33 s each on 8 vCPUs (AMD EPYC, Intel Xeon).", "a film's single points in VASP, in r²SCAN+rVV10, r²SCAN, PBEsol and the LDA, with Bader's charges by critic2, 2 runs (48 to 60 atoms): 848 to 1,589 s each on 16 vCPUs (AMD EPYC, Intel Xeon).", "a film's one-shot HSE06 single point in VASP, after one in r²SCAN+rVV10, 2 runs (48 to 60 atoms): 749 to 1,443 s each on 16 vCPUs (AMD EPYC).", "a crystal's single points in VASP, in r²SCAN+rVV10, r²SCAN, PBEsol and the LDA, with Bader's charges by critic2 (12 atoms): 194 s on 8 vCPUs (Intel Xeon).", "a crystal's one-shot HSE06 single point in VASP, after one in r²SCAN+rVV10, 2 runs (12 atoms): 210 to 284 s each on 8 vCPUs (AMD EPYC).", "a crystal's single points in VASP, in r²SCAN+rVV10, r²SCAN, PBEsol and the LDA, with Bader's charges by critic2 (12 atoms): 322 s on 16 vCPUs (AMD EPYC).", "a film's HSE06 single point in VASP, after one in r²SCAN+rVV10 (48 atoms): 6,863 s on 32 vCPUs (AMD EPYC).", "a crystal's HSE06 single point in VASP, after one in r²SCAN+rVV10 (12 atoms): 754 s on 32 vCPUs (Intel Xeon).", "a molecule's r²SCAN+rVV10 relaxation in VASP, and its single points in the other functionals (2 atoms): 239 s on 16 vCPUs (AMD EPYC)."]}